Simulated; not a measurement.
{"series": "H2* + Cl* → HCl* + H* on tetragonal WSi₂(112)", "what_changes": "the layer that covers the face", "about": "These values are gathered from the members' own records, and the series may have further members that aren't given here. A pair of members is compared in the methods that have both. The methods disagree on it if two put it in opposite orders, each by more than any stated margin, and it's otherwise too close to tell if one is within that margin. Signs are counted likewise. A percentage is null where the mean size is within the margin. Agreement between methods doesn't show that they're right.", "quantities": [{"quantity": "the top above the reactants, in eV", "methods_and_checks": ["Plane-wave PAW DFT. rev-vdW-DF2 made the structures and vibrations, from starts that learned potentials proposed, and r²SCAN+rVV10, optB88-vdW and RPBE are single points on those structures. optB88-vdW is close kin to rev-vdW-DF2, so their agreement shows little. RPBE has no dispersion, so it binds large fragments too weakly, to the slab and to each other. A star marks what is adsorbed. Energies are electronic, with no zero-point energy unless they say so. PET-MAD ran with D3 dispersion. A covered cell keeps its whole layer, and no barrier to getting through that is counted. Against 15 barriers of small molecules on Ru, Rh, Ir and NiAl, derived from measurements (three are those of functionals that match molecular beams, one of them RPBE), the mean absolute error was 0.41 eV (46% of the mean size) in rev-vdW-DF2, 0.50 (55%) in r²SCAN+rVV10, 0.35 (39%) in optB88-vdW and 0.16 (18%) in RPBE. On average rev-vdW-DF2 put the 7 from the gas 0.56 eV (77%) too low, the 5 splittings on the surface 0.29 eV (31%) too low and the 3 recombinations 0.28 eV (22%) too high. In rev-vdW-DF2, 29 differences between them of over 0.2 eV (0.87 on average) were 58% off, and 86% had the right sign. So rev-vdW-DF2 missed our pass mark (0.2 eV and 25%, with differences under 50% off and 85% right in sign). RPBE met it. Trends between faces are barely tested. No measured case had a halogen, a precursor or a large ligand, or was on Mo or a silicide. That check is of clean faces. Among spectators only two values were checked, water's binding among O on Ru and CO's barrier to burning among O on Rh (with 0.44 of a layer, against the measured 0.5), and the mean absolute error was 0.18 eV (20% of the mean size) in rev-vdW-DF2, 0.33 (37%) in r²SCAN+rVV10, 0.18 (21%) in optB88-vdW and 0.27 (30%) in RPBE. These are too few for a pass."], "members": [{"member": "none", "rev-vdW-DF2": 1.19, "r²SCAN+rVV10": 1.19, "optB88-vdW": 1.27, "RPBE": 1.32}, {"member": "Cl*, 10 in the cell, or 8.0 a nm²", "note": "Its own record lists doubts. ", "rev-vdW-DF2": 1.42, "r²SCAN+rVV10": 1.34, "optB88-vdW": 1.52, "RPBE": 1.78}], "agreement": {"margin": 0.05, "all methods but RPBE": {"on_each_member's_sign": {"agree": 2, "disagree": 0}, "on_each_pair's_order": {"agree": 1, "disagree": 0}}, "all methods": {"on_each_member's_sign": {"agree": 2, "disagree": 0}, "on_each_pair's_order": {"agree": 1, "disagree": 0}}, "r²SCAN+rVV10 against rev-vdW-DF2": {"on_each_member's_sign": {"agree": 2, "disagree": 0}, "on_each_pair's_order": {"agree": 1, "disagree": 0}, "mean_difference": -0.04, "mean_absolute_difference_as_percent_of_the_mean_size": 3.1, "mean_absolute_difference_in_changes_between_members_as_percent_of_their_mean_size": 34.8}, "optB88-vdW against rev-vdW-DF2": {"on_each_member's_sign": {"agree": 2, "disagree": 0}, "on_each_pair's_order": {"agree": 1, "disagree": 0}, "mean_difference": 0.09, "mean_absolute_difference_as_percent_of_the_mean_size": 6.9, "mean_absolute_difference_in_changes_between_members_as_percent_of_their_mean_size": 8.7}, "RPBE against rev-vdW-DF2": {"on_each_member's_sign": {"agree": 2, "disagree": 0}, "on_each_pair's_order": {"agree": 1, "disagree": 0}, "mean_difference": 0.245, "mean_absolute_difference_as_percent_of_the_mean_size": 18.8, "mean_absolute_difference_in_changes_between_members_as_percent_of_their_mean_size": 100.0}}}]}